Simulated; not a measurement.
{"step": "Hf(NH2)F4* → Hf(NH)F4* + H*", "face": "HfN(100)", "about": "Part of a network of reactions for the thermal atomic layer deposition of HfN on itself. The slab was cut from the crystal at rev-vdW-DF2's lattice (a = 4.529 Å), and is 6.9 Å thick, with its lowest 50% of atoms held and Hf and N outermost. In rev-vdW-DF2 it had the lowest surface energy of 6 endings with the film's own formula, of 6 low-index faces that aren't polar, each in its smallest cell. In rev-vdW-DF2's tests of this slab with Cl, CO and an adatom, a finer k-mesh than the energies' moved an energy of adsorption by up to 0.02 eV (1.1%), a wider cell (where the site was the same) by 0.01 eV (0.6%), and more held layers by 0.07 eV (3.0%), where the percentages are of those energies' mean size. Its low work function can bring the program's warning of density in the vacuum, but 7.5 Å more vacuum moved the energies of NH₃, NH₂ and Br by at most 0.001 eV (0.1% of their binding). Vibrations are taken on a rigid slab, so by the reduced mass the stretch of a bond to one of its N, other than H's, can be a quarter or more too low.", "method": "Plane-wave PAW DFT in our DFT code. rev-vdW-DF2 made the structures and vibrations, from starts that learned potentials proposed, and r²SCAN+rVV10, optB88-vdW and RPBE are single points on those structures. optB88-vdW is close kin to rev-vdW-DF2, so their agreement shows little, and RPBE has no dispersion, so it binds large fragments too weakly. A star marks what is adsorbed. Each fragment is alone in its cell on a clean face, where a film that grows is crowded and rough. Energies are electronic, with no zero-point energy unless they say so. The slab is Hf40N40, with its lowest 40 atoms held, in a cell of 1.03 nm² by 25 Å, with a dipole correction. Its k-mesh is 2×2 shifted for structures and 3×3 for energies, which are extrapolated from a Gaussian smearing of 0.2 eV. Each energy had a search for lower electronic states. rev-vdW-DF2's also tested for a magnet, and the other methods have spin only where it found one. Wavenumbers are with the slab held still, so by the reduced mass the stretch of a bond to one of its atoms is too low, by up to about half where that atom is much the lighter. Reactants and products are each at their lowest found, and apart, from runs that aren't among those timed here. Atoms count as bonded within 1.22 times the sum of their covalent radii plus 0.1 Å, and hollows of different stacking aren't told apart.", "search": "The learned potential PET-MAD began 18 scans and 40 guesses with the bonds half made, and refined the lowest, which it also tried at 24 other places. Another learned potential climbed from 32 copies of the lowest tops. DFT tried 1 of the lowest paths, and a lower one may exist. Moves between sites and conformers are taken to be faster than the step. One calculator jumped between all these structures, which is the likely cause of any warning on its trajectory's energy.", "known_errors": ["Against 15 barriers of small molecules on Ru, Rh, Ir and NiAl, derived from measurements (three are those of functionals that match molecular beams, one of them RPBE), the mean absolute error was 0.41 eV (46% of the mean size) in rev-vdW-DF2, 0.50 (55%) in r²SCAN+rVV10, 0.35 (39%) in optB88-vdW and 0.16 (18%) in RPBE. On average rev-vdW-DF2 put the 7 from the gas 0.56 eV (77%) too low, the 5 splittings on the surface 0.29 eV (31%) too low and the 3 recombinations 0.28 eV (22%) too high. In rev-vdW-DF2, 29 differences between them of over 0.2 eV (0.87 on average) were 58% off, and 86% had the right sign. So rev-vdW-DF2 missed our pass mark (0.2 eV and 25%, with differences under 50% off and 85% right in sign). RPBE met it. Trends between faces are barely tested. No measured case had a halogen, a precursor or a large ligand, or was on Mo or a silicide.", "In all 26 whole reactions that were checked against tabulated enthalpies (of metal halides, carbonyls and RuO₄), all four methods put the way from the gaseous precursor to the film too far uphill, by a mean 1.6 to 1.9 eV a molecule (47% to 57% of the mean size). Their spread doesn't show this error, and how it's shared among the steps is unknown.", "A random 162 steps were searched again on PET-MAD alone, about three times as hard and from another seed. In rev-vdW-DF2 its top was over 0.1 eV lower (about 14% of a typical barrier) in 24, and that much higher in 11. Only 10 of the lower ones were converged saddles that lead to the products, and those were at most 0.5 eV lower.", "As a test of the program alone, VASP made r²SCAN+rVV10 single points on the same structures for 1099 steps of smaller fragments without spin. Its barriers differed from our DFT code's by a mean 0.004 eV (0.6% of their mean size), and by at most 0.03."], "outcome": "The top is a saddle that was converged on DFT's forces, with a negative curvature along its mode. DFT relaxations from its two sides gave the structures before and after it. Those could stop at 0.05 eV/Å, so either may be a shelf and no true minimum.", "top_above_the_reactants_eV": {"rev-vdW-DF2": 1.27, "r²SCAN+rVV10": 1.28, "optB88-vdW": 1.33, "RPBE": 1.37, "range": "0.10 eV, 8% of their mean size (0.06 eV without RPBE)"}, "reaction_energy_eV": {"rev-vdW-DF2": -0.28, "r²SCAN+rVV10": -0.57, "optB88-vdW": -0.45, "RPBE": -0.41, "range": "0.29 eV, 68% of their mean size (0.29 eV without RPBE)", "signs": "agree"}, "rates": {"about": "By transition-state theory, at kT/h over the highest in free energy of the top and the two sides, with no tunnelling, diffusion or count of equivalent paths. Where two fragments meet, a constant is per site, and is to be multiplied by both coverages. The adsorbate's atoms vibrate harmonically on a rigid slab, with imaginary modes and those under 50 cm⁻¹ raised to that, which understates the entropy of what is loosely bound.", "°C": [200, 300, 400], "forward": {"rev-vdW-DF2_zero_point_change_to_the_top_eV": -0.15, "rev-vdW-DF2_prefactor_over_the_top_at_300_°C_per_s": "2.6e+12", "log10_rate_constant_per_s": {"rev-vdW-DF2": [0.5, 2.6, 4.1], "r²SCAN+rVV10": [0.3, 2.5, 4.0], "optB88-vdW": [-0.1, 2.1, 3.6], "RPBE": [-0.6, 1.7, 3.3], "range": [1.1, 0.9, 0.8], "range_without_RPBE": [0.6, 0.5, 0.5]}}, "backward": {"rev-vdW-DF2_zero_point_change_to_the_top_eV": 0.03, "rev-vdW-DF2_prefactor_over_the_top_at_300_°C_per_s": "2.9e+12", "log10_rate_constant_per_s": {"rev-vdW-DF2": [-4.4, -1.4, 0.6], "r²SCAN+rVV10": [-7.6, -4.1, -1.6], "optB88-vdW": [-6.7, -3.4, -1.1], "RPBE": [-6.8, -3.5, -1.1], "range": [3.2, 2.7, 2.2], "range_without_RPBE": [3.2, 2.7, 2.2]}}}, "in_rev-vdW-DF2": {"apart": {"Hf(NH2)F4*": "Hf to 4 Hf and 1 N; F to 1 Hf (×3); N to 1 Hf", "Hf(NH)F4*": "Hf to 4 Hf and 1 N; F to 1 Hf (×3); N to 1 Hf", "H*": "H to 1 Hf"}, "along_the_path": {"before": {"eV_against_the_top_on_the_structures_mesh": -1.26, "parting_N6–H7_Å": 1.03, "bonded": "Hf to 4 Hf and 1 N; F to 1 Hf (×3); N to 1 Hf"}, "top": {"eV_against_the_top_on_the_structures_mesh": 0.0, "parting_N6–H7_Å": 1.44, "bonded": "Hf to 4 Hf and 1 N; F to 1 Hf (×3); N to 1 Hf; H to 1 Hf and 1 N"}, "after": {"eV_against_the_top_on_the_structures_mesh": -0.28, "parting_N6–H7_Å": 2.16, "bonded": "Hf to 4 Hf and 1 N; F to 1 Hf (×3); N to 1 Hf; H to 1 N"}}, "at_the_top": {"bonds_to_the_slab_Å": {"Hf1–N(s)": [2.32], "Hf1–Hf(s)": [3.31, 3.35, 3.43, 3.43], "F2–Hf(s)": [2.18], "F3–Hf(s)": [2.14], "F5–Hf(s)": [2.2], "N6–Hf(s)": [2.19], "H7–N(s)": [1.28], "H7–Hf(s)": [2.17]}, "own_bonds_Å": {"Hf1–F2": 2.08, "Hf1–F3": 2.16, "Hf1–F4": 1.92, "Hf1–F5": 2.08, "Hf1–N6": 2.06, "N6–H8": 1.02}, "bader_charge_e": -1.06, "bader_charges_e": {"Hf1": 2.63, "F2": -0.76, "F3": -0.77, "F4": -0.69, "F5": -0.77, "N6": -1.46, "H7": 0.41, "H8": 0.35}, "work_function_eV": {"clean": 2.87, "with_it": 3.96}, "d_band_centre_of_the_bonded_atoms_when_clean_eV": 1.44, "largest_move_of_a_slab_atom_Å": 0.17, "wavenumbers_cm-1": "1356i 79 83 103 111 117 142 182 210 318 328 338 340 367 404 428 500 546 591 607 686 1169 1425 3408", "structure_Å": "Hf1 0.00 0.00 2.38; F2 1.21 1.66 2.08; F3 1.88 -1.01 2.08; F4 0.02 -0.10 4.30; F5 -0.87 -1.87 2.11; N6 -1.59 1.26 2.03; H7 -1.18 2.35 1.18; H8 -2.26 1.57 2.74; Hf(s) 1.17 1.94 -0.08; Hf(s) 2.12 -1.17 -0.04; Hf(s) -2.10 0.82 -0.05; Hf(s) -0.98 -2.20 -0.06; N(s) 0.05 -0.11 0.06; N(s) -0.95 2.95 0.08"}}, "run_times": ["a search for a fragment's poses with the learned potential PET-MAD (88 atoms): 423 s on 16 vCPUs (Intel Xeon).", "a search for a step's saddles with the learned potential PET-MAD (88 atoms): 1,558 s on 16 vCPUs (AMD EPYC).", "rev-vdW-DF2 search for a saddle and its ends in our DFT code, with the learned potential PET-MAD choosing the steps (88 atoms): 787 s on 16 vCPUs (AMD EPYC).", "rev-vdW-DF2 relaxation of a slab in our DFT code (80 atoms): 41 s on 16 vCPUs (AMD EPYC).", "rev-vdW-DF2 single point on a slab in our DFT code, with a search for lower electronic states, 3 runs (80 to 88 atoms): 50 to 641 s each on 16 vCPUs (AMD EPYC, Intel Xeon).", "r²SCAN+rVV10 single point on a slab in our DFT code, with a search for lower electronic states, 2 runs (80 to 88 atoms): 185 to 763 s each on 16 vCPUs (AMD EPYC, Intel Xeon).", "optB88-vdW single point on a slab in our DFT code, with a search for lower electronic states, 2 runs (80 to 88 atoms): 68 to 235 s each on 16 vCPUs (AMD EPYC, Intel Xeon).", "RPBE single point on a slab in our DFT code, with a search for lower electronic states, 2 runs (80 to 88 atoms): 60 to 85 s each on 16 vCPUs (AMD EPYC).", "searches for saddles and their ends with a learned potential, and not DFT (88 atoms): 23 s on one shared H100.", "rev-vdW-DF2 force constants of an adsorbate by finite differences in our DFT code, 2 runs (88 atoms): 369 to 1,339 s each on 16 vCPUs (AMD EPYC, Intel Xeon)."]}